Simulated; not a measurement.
{"material": "amorphous SiO₂/largely crystalline HfO₂ with an oxide layer of Dy, at 10.9×10¹⁴ cations/cm²", "family": "thinner and thicker dipole layers between amorphous silica and largely crystalline hafnia", "design": {"dopant": "Dy", "codopant": null, "share": 50, "cations": 12}, "added_cations_1e14_per_cm2": {"Dy": 10.88}, "method": "Learned potentials made this structure. NEP89 quenched the two films, and PET-MAD relaxed them, and then, with every mass set to 25 u, melted the middle of the stack at 5000 K, held it at 3200 K for 4.5 ps, cooled it to 1400 K in 9 ps and then to 100 K, and relaxed it. r²SCAN in our DFT code at 500 eV (PAW, Γ point, dipole correction) then relaxed it for up to 12 steps, towards 0.12 eV/Å. Atoms tagged 0 stayed where the potentials put them, and those tagged 2 moved as one body. The undoped stacks' and crystalline oxides' values were calculated beforehand in our DFT code, with the same PAW files. A threshold shift is the vacuum step of a blank, which is the same stack with a layer of HfO₂, less this stack's. The learned potential is poor for open 4f shells, so it melted Y in place of Dy, and only the DFT relaxation tells the two apart. There Dy is trivalent, with its 4f electrons held in the core, so their levels are left out of the gap. The blank's layer has as many cations as this one. What HSE06 adds to the blank is taken from a blank with eight. No cell was tested for whether bonds still join the silica to the hafnia.", "check_against_measurements": "At this dose the method failed its check. With La, Al and Y, mean shifts from the blank were 0.37 V off, where predicting no shift gives 0.29, though the three came out in the measured order. From the stack with no layer, which wasn't the check's zero, they were 0.20 V off. The measured values were interpolated or scaled from other doses, and the other elements and quantities are unchecked at this one. Measured with Dy alone, in other stacks: about −0.25 V from a 1 nm cap, of which an unknown share reached the interface (Van Elshocht et al., Journal of Vacuum Science and Technology B 27, 209, 2009).", "limits": "There is no silicon channel, gate metal or fixed charge, and the layer was put at the interface by hand. The potentials have no explicit long-range electrostatics. PET-MAD's energies favour large dipoles more than r²SCAN's do, so it probably exaggerates differences between layers. The slab's free faces can set its gap. The melt's height is fixed by an assumed volume for each oxide, which the added thickness mostly repeats.", "note": "This is one small glass. Its step scatters from glass to glass by 0.6 to 1.2 V, depending on the layer, so only the mean of many is a prediction. A state's shares are as our DFT code divides it among the atoms, and another division would give other shares.", "caution": "Some of these results are doubtful; see the notes after them.", "zero_of_the_shifts": "The blank only adds HfO₂ to HfO₂, which should shift nothing, yet its vacuum step lies 0.41 ± 0.05 V from that of the stack with no layer, for an unknown cause. So the zero of these shifts is unsure by about that much, and those from the blank were mostly more negative than the measured ones.", "threshold_shift_of_all_cells_V": {"mean": -0.648, "standard_error": 0.07, "cells": 127, "mean_from_the_stack_with_no_layer": -0.243}, "r2SCAN": {"vacuum_step_hafnia_less_silica_eV": -0.213, "slab_gap_eV": 4.268, "highest_filled_state_shares": {"O": 0.93, "Si": 0.01, "Hf": 0.01, "Dy": 0.05}, "lowest_empty_state_shares": {"O": 0.71, "Si": 0.24, "Hf": 0.01, "Dy": 0.04}, "threshold_shift_V": -1.71, "largest_force_left_eV_per_angstrom": 0.06, "dopants": {"Dy": {"effective_coordination_number": 5.62, "oxygen_bond_angstrom": 2.26, "share_of_its_oxygens_on_Si": 0.3, "share_of_its_oxygens_on_Hf": 0.65}}, "Si_O_Si_bridges": 42, "oxygens_on_one_Si": 11, "O_O_bonds": 0}, "structure_from_the_learned_potentials": {"cell_angstrom": [10.5, 10.5, 30.0], "elements": "O O O O O O Si O Si Si Si O O O O O Si Si Si O O O O O O Si Si Si O O O Si O O O O Si O O O O Si O O O O Si Si O O Si Si O O Si O O O O O Si Si Si Si O O O Si O O O Si O O Hf O O Hf Hf Hf O O O Hf O O O O Hf O O O Hf O O Hf O O O O Hf O Hf O O Hf O O O O O O Hf Hf Hf O Hf Hf O O O Hf Hf O Hf O O O Hf O Hf O O O O O O O O Hf Hf O O Hf O Dy O Dy O O Dy O Dy O Dy O O O Dy O Dy O Dy O Dy Dy O O O Dy O O Dy O", "tags": "010001100100101110101101100111011110100001101111011100001100000110101010222211121121122122122121222111221222211122111111122211121211212121222211111111111111111111111111111111", "positions_angstrom": [[2.609, 7.785, 8.076], [5.654, 4.875, 12.186], [5.663, 5.964, 8.293], [4.306, 8.141, 6.128], [8.296, 1.01, 5.964], [4.072, 6.929, 12.834], [9.16, 3.955, 11.389], [8.242, 5.737, 7.288], [5.286, 4.387, 8.227], [8.144, 6.92, 11.128], [10.488, 8.053, 6.242], [6.395, 3.799, 7.217], [0.51, 3.461, 15.38], [2.153, 3.563, 5.508], [5.469, 3.788, 9.742], [9.756, 0.395, 10.705], [9.839, 4.016, 14.328], [8.825, 5.439, 5.801], [1.27, 8.139, 8.887], [3.838, 4.085, 7.565], [3.979, 1.423, 9.165], [0.402, 0.487, 13.891], [0.274, 1.742, 5.797], [7.694, 3.295, 11.141], [7.31, 0.58, 12.908], [6.728, 1.001, 6.294], [0.624, 3.317, 6.042], [2.664, 6.513, 13.644], [7.821, 6.992, 9.543], [1.216, 1.699, 9.302], [6.477, 1.127, 7.922], [5.36, 0.513, 8.971], [6.761, 7.228, 11.929], [6.04, 0.342, 10.432], [5.461, 2.346, 12.05], [6.797, 8.0, 7.312], [0.86, 3.373, 9.144], [1.538, 8.068, 5.724], [9.853, 0.628, 7.992], [2.889, 5.972, 6.052], [6.051, 10.086, 5.871], [0.623, 7.661, 11.691], [1.236, 9.706, 9.269], [4.785, 4.361, 5.148], [2.691, 1.692, 11.561], [2.359, 3.65, 9.738], [2.788, 2.07, 10.048], [0.115, 0.375, 9.401], [9.567, 6.902, 5.504], [9.408, 7.878, 11.656], [5.904, 0.69, 12.062], [5.639, 6.405, 12.857], [9.976, 4.324, 5.472], [4.895, 9.647, 8.192], [7.15, 6.618, 8.105], [6.222, 2.207, 5.311], [1.031, 9.121, 12.157], [1.054, 7.229, 10.188], [7.487, 4.775, 5.038], [0.604, 3.731, 7.596], [3.409, 4.463, 6.031], [5.507, 8.925, 6.874], [6.265, 3.812, 5.597], [6.102, 3.618, 11.249], [4.698, 10.425, 12.746], [0.049, 7.833, 7.893], [9.933, 3.527, 12.741], [2.859, 7.511, 6.492], [6.169, 6.412, 14.356], [9.984, 9.557, 5.893], [8.809, 5.512, 11.487], [9.77, 0.587, 6.385], [8.886, 3.563, 22.947], [1.893, 8.814, 22.954], [7.136, 10.228, 23.433], [3.636, 1.168, 24.962], [5.128, 2.104, 18.343], [7.105, 1.089, 18.747], [0.194, 5.84, 19.403], [5.388, 2.315, 24.535], [0.303, 2.219, 20.795], [5.783, 2.842, 15.194], [3.641, 8.859, 24.913], [8.665, 8.842, 20.81], [5.253, 4.717, 19.131], [1.889, 6.092, 23.145], [7.139, 6.418, 24.957], [2.155, 9.928, 19.288], [7.138, 4.977, 23.431], [1.888, 3.564, 22.95], [2.01, 4.67, 19.316], [5.391, 3.561, 22.949], [3.637, 10.227, 23.436], [7.072, 7.58, 20.908], [8.888, 8.812, 22.951], [5.604, 3.686, 17.061], [0.139, 6.418, 24.959], [5.386, 0.84, 23.147], [7.138, 1.169, 24.957], [5.48, 10.139, 19.19], [2.111, 8.776, 20.902], [8.514, 3.337, 14.957], [8.887, 2.315, 24.532], [3.639, 3.61, 24.907], [3.712, 7.476, 21.007], [1.89, 7.563, 24.537], [1.888, 0.842, 23.146], [0.137, 1.17, 24.96], [3.64, 6.416, 24.958], [6.921, 10.428, 16.834], [9.712, 5.599, 14.536], [9.334, 7.278, 19.71], [0.138, 10.229, 23.435], [3.638, 4.977, 23.431], [5.357, 3.451, 20.756], [8.583, 10.006, 19.044], [8.836, 9.499, 16.768], [3.515, 0.883, 18.65], [3.695, 9.985, 21.373], [0.13, 9.69, 21.162], [9.308, 1.024, 16.37], [5.389, 7.564, 24.533], [1.888, 2.315, 24.535], [0.137, 8.86, 24.91], [5.416, 8.785, 20.805], [5.291, 7.45, 19.074], [8.926, 4.634, 19.265], [8.888, 0.839, 23.145], [1.935, 3.382, 20.859], [5.386, 8.812, 22.948], [3.639, 6.092, 19.504], [7.101, 4.634, 21.253], [5.389, 6.089, 23.142], [0.132, 4.782, 21.26], [7.136, 8.861, 24.907], [1.792, 1.66, 17.973], [7.138, 3.612, 24.909], [7.095, 10.053, 21.36], [0.135, 3.611, 24.906], [0.138, 4.979, 23.432], [8.889, 7.564, 24.536], [8.889, 6.091, 23.145], [0.126, 5.508, 17.44], [8.861, 3.293, 20.748], [1.645, 7.315, 19.511], [2.031, 5.171, 16.225], [2.766, 4.945, 14.033], [9.101, 3.612, 17.228], [2.854, 1.416, 14.647], [7.261, 2.468, 17.276], [5.556, 8.814, 17.388], [3.246, 6.544, 17.573], [7.255, 6.2, 19.18], [0.302, 9.546, 17.215], [2.106, 8.412, 17.328], [1.362, 6.599, 12.637], [8.734, 8.821, 14.908], [3.654, 9.906, 17.124], [8.001, 6.593, 15.429], [2.364, 7.284, 15.056], [2.502, 0.09, 12.988], [10.116, 3.723, 10.08], [0.99, 1.285, 15.792], [7.196, 5.079, 17.037], [0.155, 0.585, 19.208], [3.97, 3.113, 14.149], [3.536, 2.212, 20.422], [3.688, 4.719, 21.309], [3.736, 3.88, 16.347], [9.428, 10.039, 12.772], [6.963, 2.215, 20.489], [7.641, 7.816, 17.293], [7.417, 1.472, 15.156], [9.015, 2.096, 19.027]]}, "structure_after_r2SCAN": {"cell_angstrom": [10.5, 10.5, 30.0], "elements": "O O O O O O Si O Si Si Si O O O O O Si Si Si O O O O O O Si Si Si O O O Si O O O O Si O O O O Si O O O O Si Si O O Si Si O O Si O O O O O Si Si Si Si O O O Si O O O Si O O Hf O O Hf Hf Hf O O O Hf O O O O Hf O O O Hf O O Hf O O O O Hf O Hf O O Hf O O O O O O Hf Hf Hf O Hf Hf O O O Hf Hf O Hf O O O Hf O Hf O O O O O O O O Hf Hf O O Hf O Dy O Dy O O Dy O Dy O Dy O O O Dy O Dy O Dy O Dy Dy O O O Dy O O Dy O", "tags": "010001100100101110101101100111011110100001101111011100001100000110101010222211121121122122122121222111221222211122111111122211121211212121222211111111111111111111111111111111", "positions_angstrom": [[2.609, 7.785, 8.076], [5.706, 4.771, 12.17], [5.663, 5.964, 8.293], [4.306, 8.141, 6.128], [8.296, 1.01, 5.964], [4.07, 6.821, 12.659], [9.126, 3.826, 11.266], [8.242, 5.737, 7.288], [5.286, 4.387, 8.227], [8.133, 6.816, 11.087], [10.488, 8.053, 6.242], [6.395, 3.799, 7.217], [0.511, 3.279, 15.158], [2.153, 3.563, 5.508], [5.458, 3.761, 9.722], [9.75, 0.32, 10.669], [9.892, 3.884, 14.089], [8.825, 5.439, 5.801], [1.27, 8.118, 8.879], [3.838, 4.085, 7.565], [3.98, 1.423, 9.136], [0.48, 0.364, 13.674], [0.274, 1.742, 5.797], [7.678, 3.13, 11.045], [7.35, 0.453, 12.752], [6.728, 1.001, 6.294], [0.624, 3.317, 6.042], [2.667, 6.383, 13.458], [7.843, 6.99, 9.512], [1.228, 1.666, 9.301], [6.477, 1.127, 7.922], [5.353, 0.509, 8.944], [6.75, 7.142, 11.86], [6.061, 0.262, 10.358], [5.461, 2.231, 11.963], [6.797, 8.0, 7.312], [0.864, 3.335, 9.126], [1.538, 8.068, 5.724], [9.853, 0.628, 7.992], [2.889, 5.972, 6.052], [6.051, 10.086, 5.871], [0.618, 7.485, 11.614], [1.258, 9.683, 9.262], [4.785, 4.361, 5.148], [2.743, 1.647, 11.551], [2.343, 3.627, 9.751], [2.797, 2.051, 10.045], [0.124, 0.341, 9.386], [9.567, 6.902, 5.504], [9.424, 7.714, 11.596], [5.927, 0.581, 11.97], [5.633, 6.324, 12.788], [9.976, 4.324, 5.472], [4.895, 9.647, 8.192], [7.15, 6.618, 8.105], [6.222, 2.207, 5.311], [1.058, 8.926, 12.079], [1.042, 7.12, 10.095], [7.487, 4.775, 5.038], [0.604, 3.731, 7.596], [3.409, 4.463, 6.031], [5.507, 8.925, 6.874], [6.265, 3.812, 5.597], [6.11, 3.524, 11.212], [4.746, 10.288, 12.655], [0.049, 7.833, 7.893], [10.01, 3.362, 12.522], [2.859, 7.511, 6.492], [6.129, 6.429, 14.296], [9.984, 9.557, 5.893], [8.702, 5.363, 11.398], [9.77, 0.587, 6.385], [8.909, 3.406, 22.468], [1.916, 8.657, 22.475], [7.159, 10.071, 22.954], [3.659, 1.011, 24.483], [5.157, 1.986, 18.165], [7.113, 0.887, 18.419], [0.2, 5.683, 18.976], [5.411, 2.158, 24.056], [0.307, 2.073, 20.402], [5.779, 2.779, 14.882], [3.665, 8.702, 24.434], [8.691, 8.671, 20.369], [5.276, 4.578, 18.716], [1.912, 5.935, 22.666], [7.162, 6.262, 24.478], [2.149, 9.706, 18.836], [7.161, 4.821, 22.952], [1.912, 3.407, 22.471], [2.027, 4.504, 18.768], [5.414, 3.404, 22.47], [3.66, 10.07, 22.957], [7.101, 7.423, 20.512], [8.911, 8.655, 22.472], [5.606, 3.547, 16.776], [0.162, 6.262, 24.48], [5.41, 0.684, 22.668], [7.161, 1.012, 24.478], [5.518, 9.94, 18.734], [2.133, 8.579, 20.451], [8.5, 3.282, 14.655], [8.91, 2.159, 24.054], [3.662, 3.453, 24.428], [3.743, 7.311, 20.577], [1.913, 7.406, 24.058], [1.912, 0.685, 22.667], [0.16, 1.013, 24.481], [3.663, 6.26, 24.479], [6.93, 10.26, 16.444], [9.827, 5.47, 14.221], [9.358, 7.105, 19.312], [0.161, 10.072, 22.956], [3.662, 4.821, 22.952], [5.342, 3.235, 20.285], [8.635, 9.833, 18.614], [8.86, 9.384, 16.418], [3.57, 0.654, 18.387], [3.718, 9.839, 20.849], [0.158, 9.528, 20.716], [9.273, 0.927, 15.991], [5.412, 7.407, 24.054], [1.911, 2.158, 24.056], [0.16, 8.703, 24.432], [5.448, 8.599, 20.345], [5.336, 7.278, 18.649], [8.967, 4.448, 18.876], [8.911, 0.682, 22.666], [1.939, 3.237, 20.372], [5.41, 8.656, 22.469], [3.671, 5.942, 19.076], [7.111, 4.489, 20.777], [5.412, 5.933, 22.664], [0.213, 4.645, 20.807], [7.159, 8.704, 24.428], [1.864, 1.529, 17.759], [7.161, 3.455, 24.43], [7.12, 9.911, 20.858], [0.158, 3.454, 24.427], [0.161, 4.822, 22.953], [8.912, 7.407, 24.057], [8.912, 5.934, 22.666], [0.046, 5.402, 17.024], [8.859, 3.107, 20.337], [1.67, 7.129, 19.077], [2.042, 4.979, 16.038], [2.809, 4.837, 13.89], [9.091, 3.408, 16.897], [2.887, 1.203, 14.504], [7.217, 2.303, 16.965], [5.577, 8.591, 16.909], [3.324, 6.432, 17.153], [7.278, 5.997, 18.839], [0.35, 9.532, 16.793], [2.122, 8.287, 16.906], [1.376, 6.361, 12.447], [8.814, 8.617, 14.584], [3.69, 9.758, 16.761], [8.102, 6.4, 15.192], [2.322, 7.244, 14.787], [2.539, -0.092, 12.856], [10.044, 3.665, 9.934], [1.009, 1.109, 15.604], [7.22, 4.912, 16.721], [0.193, 0.425, 18.869], [3.91, 2.935, 13.936], [3.538, 2.03, 20.115], [3.682, 4.564, 20.822], [3.707, 3.63, 16.122], [9.459, 9.872, 12.699], [7.004, 2.048, 20.134], [7.71, 7.679, 16.956], [7.381, 1.387, 14.87], [9.024, 1.898, 18.64]]}, "notes_on_the_results": {"known_limit": "Where our DFT code holds a lanthanide's 4f shell in the core, it uses pslibrary's PAW files with an added f projector. That projector was set by agreement with VASP, so a repeat in VASP isn't wholly independent. "}, "run_times": ["melt and quench of 2 cells with the learned potential PET-MAD, 64 runs (174 atoms): 2,479 to 5,408 s each on 4 vCPUs (AMD EPYC, Intel Xeon).", "r²SCAN relaxation in our DFT code, 127 runs (174 atoms): 151 to 1,354 s each on 16 vCPUs (AMD EPYC, Intel Xeon).", "HSE06 single point in our DFT code, 4 runs (174 atoms): 646 to 1,273 s each on 16 vCPUs (AMD EPYC, Intel Xeon)."]}